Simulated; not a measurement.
{"formula": "PbBi4Te7", "space_group": "P-3m1", "property": "relaxed structure and formation energy", "method": {"name": "r²SCAN+rVV10", "program": "dft", "known_error": "On layered crystals in our tests, it missed measured formation enthalpies by 0.08 eV per atom and volumes by 1.9% on average. Its competing phases and elements may have used any of our builds. Put on one zero, their energies agreed within 0.13 meV per atom in nine of ten, but about one magnetic run in fifty ended in another state."}, "notes": ["A learned potential took the relaxation's first steps, and DFT finished it. No distortion of lower symmetry was looked for, except any that an order of spins or orbitals brings, so the crystal may be unstable against one.", "The values with spin–orbit coupling rest on a further run, with no atom moved. All the others leave it out. In our tests on four compounds of Pb, formation energies lay 0.12 eV per atom below measured enthalpies on average without the coupling, and 0.03 below with it.", "The hull is built from a list of measured and predicted phases of these elements, in the same method. Most of those were relaxed by a learned potential and then loosely by DFT, which in a few left the potential's cell as it was.", "Without spin–orbit coupling, which lowers free atoms of Tl, Pb, Bi and Po, the cohesive energy is too high.", "A label such as Bi1 counts that element's sites, in the structure's order.", "The formation energy is relative to fcc Pb, rhombohedral Bi and trigonal Te.", "Our list of phases has no other structure of this formula, so none was compared.", "Its two gaps alone don't show whether spin–orbit coupling has inverted the bands.", "Without spin–orbit coupling, the gap in r²SCAN+rVV10 of a compound of Pb, Bi or Po can be far wider than the real one, as it is in PbTe and Bi₂Te₃.", "With spin–orbit coupling a gap in r²SCAN+rVV10 is usually too narrow, unless the bands are inverted, so it needn't be nearer the real one than the gap without."], "structure": {"cell": {"a": 4.423, "c": 24.685}, "sites": [["Pb", "1a", 0, 0, 0], ["Bi", "2d", "1/3", "2/3", 0.1616], ["Bi", "2d", "1/3", "2/3", 0.4179], ["Te", "1b", 0, 0, 0.5], ["Te", "2c", 0, 0, 0.2299], ["Te", "2d", "1/3", "2/3", 0.651], ["Te", "2d", "1/3", "2/3", 0.9207]], "relaxed_in": "r²SCAN+rVV10", "before_relaxation": {"source": "a calculated one from the Materials Project", "space_group": "P-3m1", "cell": {"a": 4.45, "c": 25.159}, "sites": [["Pb", "1a", 0, 0, 0], ["Bi", "2d", "1/3", "2/3", 0.1592], ["Bi", "2d", "1/3", "2/3", 0.419], ["Te", "1b", 0, 0, 0.5], ["Te", "2c", 0, 0, 0.2261], ["Te", "2d", "1/3", "2/3", 0.6484], ["Te", "2d", "1/3", "2/3", 0.9218]]}}, "values": {"formation_energy_eV_per_atom": -0.306, "energy_above_hull_meV_per_atom": 1, "cohesive_energy_eV_per_atom": 2.87, "band_gap_eV": 0.71, "gap_is_direct": true, "least_direct_gap_eV": 0.71, "density_g_per_cm3": 7.69, "volume_Å3_per_atom": 34.84, "magnetic_order": "none", "formation_energy_with_spin_orbit_eV_per_atom": -0.225, "band_gap_with_spin_orbit_eV": 0.06, "least_direct_gap_with_spin_orbit_eV": 0.06, "dimensions_of_bonding": 2, "is_polar": false, "nearest_neighbours_Å": {"Bi–Te": 3.06, "Pb–Te": 3.22}, "neighbours": {"Pb": "6 Te at 3.22 Å [PbTe₆ octahedron, angles 87 to 93°]", "Bi1 and Bi2": "6 Te at 3.06 to 3.26 Å [BiTe₆ octahedron, angles 85 to 93°]", "Te1": "6 Bi at 3.26 Å", "Te2 and Te3": "3 Bi at 3.06 to 3.07 Å", "Te4": "3 Pb at 3.22 Å and 3 Bi at 3.26 Å"}, "lowest_mixture_of_other_formulas": [{"formula": "PbBi6Te10", "space_group": "R-3m", "share_of_atoms": 0.708, "formation_energy_eV_per_atom": -0.296, "structure_is_from": "the Materials Project"}, {"formula": "PbBi2Te4", "space_group": "R-3m", "share_of_atoms": 0.292, "formation_energy_eV_per_atom": -0.334, "structure_is_from": "the Materials Project"}], "energy_above_that_mixture_meV_per_atom": 1}, "measured": ["Measured: band gap 0.2 eV.", "Measured: density 7.94 g/cm³ (kochkarite, measured specific gravity, natural mineral).", "Measured: density 7.91 g/cm³ (trigonal, X-ray density).", "Measured: formation enthalpy -223 kJ/mol, or -0.193 eV/atom.", "Measured: formation enthalpy -223 kJ/mol.", "Measured: formation enthalpy -253 kJ/mol (298 K)."], "notes_on_the_results": {"notes": ["Through its 6 Te, Pb shares edges with 6 Pb and 6 Bi, and corners with 6 Bi. Through its 6 Te, Bi1 shares edges with 3 Pb and 6 Bi, and corners with 3 Pb. Through its 6 Te, Bi2 shares edges with 9 Bi, and corners with 3 Bi (Bi–Te–Bi 180°).", "The strongest bonds, judged by their lengths, form layers, and the shortest contact between those is Te–Te at 3.89 Å.", "No moments survive from a start with parallel spins.", "The band gap is direct, at A."]}, "run_times": {"relaxation_and_ground_state": ["r²SCAN+rVV10 single point, 2 runs (12 atoms): 7 s (36 k-points) and 16 s (25 k-points, spin-polarised) on 4 vCPUs (Intel Xeon).", "r²SCAN+rVV10 relaxation (12 atoms, 98 k-points, 7 steps): 27 s on 4 vCPUs (Intel Xeon 6975P-C).", "r²SCAN+rVV10 relaxation (12 atoms, 144 k-points, 2 steps): 6 s on 16 vCPUs (AMD EPYC).", "r²SCAN+rVV10 single point with band energies, 2 runs (12 atoms, 98 k-points): 8 s (bands at 3 k-points) and 22 s (bands at 38 k-points) on 4 vCPUs.", "r²SCAN+rVV10+SOC single point with band energies, 2 runs (12 atoms, 36 k-points): 14 s (with a search for the band edges over many further k-points) and 20 s (bands at 8 k-points) on 16 vCPUs (AMD EPYC).", "Together these used 16 vCPU-minutes."]}}